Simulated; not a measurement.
{"formula": "Ca2BiGaO6", "space_group": "P2_1/c", "property": "phonon spectrum", "method": {"name": "harmonic phonons by finite displacements in r²SCAN", "program": "The DFT code for the forces and phonopy 4.13 for the interpolation, with our own scripts for the force constants and sums", "known_error": "In our tests of r²SCAN on insulators without moments, the highest optical frequency at Γ, without any longitudinal shift, was typically 1.3% from the measured one (91 crystals) and the entropy at 298 K 1.2% (62), with nine in ten within about 6 and 4%, but one soft polar mode was 30% too low."}, "notes": ["The force constants are from frozen waves at 8 distinct wavevectors, on a superlattice that is at least 10 Å across.", "The LO–TO splitting is from Born charges and ε∞ found by perturbation theory with r²SCAN.", "The sums over the modes are given whether or not the crystal survives to each temperature, and leave out anharmonicity and thermal expansion.", "An instability between the calculated wavevectors could be missed, as could a weak one to a uniform strain.", "The Debye temperature is that of a Debye spectrum with the same mean frequency, and can lie far from the usual one, which rests on the sound waves.", "The dispersion's lines are in the reciprocal axes of the conventional cell, and run from Γ up to the wave that doubles the primitive cell. A point with * is interpolated, which is least sure for the lowest branches, and can make a real mode imaginary. At ζ = 0 the longitudinal modes have their shift for that direction.", "Wavevectors q are in the reciprocal axes of the conventional cell.", "The vibrations are calculated without spin–orbit coupling, which can shift them with such heavy atoms.", "The remaining notes are on the crystal's structure and ground state.", "The gap in r²SCAN is typically 20 to 30% too narrow, by our tests."], "structure": {"cell": {"a": 5.487, "b": 5.65, "c": 9.539, "beta": 124.71}, "sites": [["Ca", "4e", 0.2663, 0.0554, 0.7512], ["Bi", "2a", 0, 0, 0], ["Ga", "2d", 0.5, 0, 0.5], ["O", "4e", 0.1553, 0.0369, 0.2575], ["O", "4e", 0.2585, 0.6955, 0.0529], ["O", "4e", 0.3626, 0.2083, 0.0536]], "relaxed_in": "r²SCAN", "starting_structure": "a calculated one from the Alexandria database"}, "values": {"has_imaginary_modes": false, "highest_frequency_cm-1": 675, "optical_frequencies_at_gamma_cm-1": [87, 99, 133, 138, 150, 154, 162, 165, 170, 172, 184, 185, 193, 196, 198, 212, 212, 217, 220, 227, 244, 245, 254, 258, 261, 262, 275, 286, 292, 301, 307, 335, 340, 352, 354, 357, 359, 377, 403, 410, 413, 416, 417, 424, 460, 463, 472, 482, 548, 554, 555, 566, 571, 584, 606, 659, 674], "frequencies_at_zone_boundary_cm-1": {"q = (0, 0, 1/2)": [66, 66, 75, 75, 120, 120, 131, 131, 161, 161, 173, 173, 178, 178, 188, 188, 198, 198, 206, 206, 220, 220, 225, 225, 257, 257, 273, 273, 283, 283, 290, 290, 295, 295, 338, 338, 353, 353, 368, 368, 405, 405, 417, 417, 424, 424, 458, 458, 473, 473, 512, 512, 552, 552, 576, 576, 627, 627, 669, 669], "q = (0, 1/2, 1/2)": [79, 79, 99, 99, 110, 110, 120, 120, 139, 139, 162, 162, 185, 185, 198, 198, 199, 199, 213, 213, 217, 217, 238, 238, 249, 249, 257, 257, 280, 280, 285, 285, 324, 324, 327, 327, 368, 368, 370, 370, 395, 395, 405, 405, 445, 445, 463, 463, 507, 507, 515, 515, 540, 540, 552, 552, 635, 635, 673, 673], "q = (1/2, 0, 0)": [79, 81, 90, 104, 121, 122, 123, 123, 134, 147, 152, 160, 168, 182, 184, 195, 202, 203, 210, 211, 222, 225, 239, 239, 242, 251, 259, 265, 269, 270, 280, 282, 315, 323, 330, 336, 356, 359, 366, 367, 382, 391, 400, 410, 452, 468, 478, 479, 495, 499, 504, 521, 527, 539, 541, 552, 635, 637, 673, 673], "q = (1/2, 1/2, 1/2)": [82, 82, 87, 87, 127, 127, 135, 135, 145, 145, 150, 150, 158, 158, 185, 185, 201, 201, 206, 206, 214, 214, 216, 216, 240, 240, 256, 256, 302, 302, 316, 316, 317, 317, 343, 343, 370, 370, 379, 379, 388, 388, 406, 406, 426, 426, 463, 463, 484, 484, 548, 548, 564, 564, 570, 570, 609, 609, 674, 674], "q = (0, 1/2, 0)": [83, 83, 96, 96, 115, 115, 133, 133, 142, 142, 167, 167, 175, 175, 181, 181, 191, 191, 198, 198, 223, 223, 235, 235, 254, 254, 264, 264, 289, 289, 294, 294, 315, 315, 333, 333, 348, 348, 389, 389, 392, 392, 407, 407, 433, 433, 471, 471, 495, 495, 514, 514, 554, 554, 562, 562, 630, 630, 673, 673], "q = (1/2, 0, 1/2)": [86, 86, 88, 88, 110, 110, 132, 132, 142, 142, 150, 150, 176, 176, 197, 197, 206, 206, 214, 214, 220, 220, 230, 230, 244, 244, 258, 258, 283, 283, 287, 287, 312, 312, 340, 340, 353, 353, 376, 376, 386, 386, 403, 403, 450, 450, 469, 469, 502, 502, 509, 509, 536, 536, 562, 562, 631, 631, 673, 673], "q = (1/2, 1/2, 0)": [97, 97, 104, 104, 109, 109, 131, 131, 138, 138, 150, 150, 163, 163, 173, 173, 196, 196, 208, 208, 217, 217, 221, 221, 258, 258, 272, 272, 300, 300, 311, 311, 317, 317, 322, 322, 363, 363, 370, 370, 393, 393, 405, 405, 452, 452, 463, 463, 499, 499, 525, 525, 554, 554, 566, 566, 618, 618, 675, 675]}, "dispersion_cm-1": {"(ζ, 0, 0)": {"ζ = 0": [0, 0, 0, 87, 102, 133, 138, 151, 161, 162, 165, 170, 172, 184, 185, 196, 198, 199, 212, 215, 220, 227, 236, 245, 254, 258, 261, 262, 268, 275, 286, 292, 301, 307, 335, 342, 352, 354, 359, 365, 403, 410, 413, 416, 417, 424, 460, 463, 472, 482, 487, 549, 554, 555, 571, 571, 606, 649, 659, 674], "ζ = 1/4*": [62, 64, 83, 97, 104, 116, 140, 144, 147, 156, 156, 159, 172, 176, 186, 192, 194, 195, 215, 215, 222, 226, 239, 245, 250, 255, 258, 266, 274, 277, 284, 296, 296, 305, 336, 342, 351, 357, 368, 369, 388, 394, 410, 415, 436, 437, 464, 473, 488, 491, 495, 530, 542, 548, 558, 561, 623, 642, 667, 674], "ζ = 1/2": [79, 81, 90, 104, 121, 122, 123, 123, 134, 147, 152, 160, 168, 182, 184, 195, 202, 203, 210, 211, 222, 225, 239, 239, 242, 251, 259, 265, 269, 270, 280, 282, 315, 323, 330, 336, 356, 359, 366, 367, 382, 391, 400, 410, 452, 468, 478, 479, 495, 499, 504, 521, 527, 539, 541, 552, 635, 637, 673, 673]}, "(0, ζ, 0)": {"ζ = 0": [0, 0, 0, 87, 99, 133, 140, 150, 154, 162, 168, 170, 172, 184, 185, 193, 198, 201, 212, 212, 217, 220, 227, 244, 247, 254, 258, 261, 264, 275, 292, 301, 307, 335, 339, 351, 354, 357, 359, 377, 386, 403, 413, 416, 417, 423, 424, 463, 472, 482, 486, 548, 555, 566, 570, 584, 606, 653, 659, 674], "ζ = 1/4*": [48, 56, 90, 95, 104, 119, 134, 139, 150, 154, 165, 167, 175, 176, 180, 189, 191, 199, 203, 207, 221, 223, 235, 236, 244, 246, 263, 277, 279, 285, 287, 299, 306, 328, 334, 343, 351, 353, 367, 384, 391, 402, 411, 413, 426, 429, 444, 471, 482, 490, 492, 529, 554, 564, 564, 577, 616, 643, 667, 674], "ζ = 1/2": [83, 83, 96, 96, 115, 115, 133, 133, 142, 142, 167, 167, 175, 175, 181, 181, 191, 191, 198, 198, 223, 223, 235, 235, 254, 254, 264, 264, 289, 289, 294, 294, 315, 315, 333, 333, 348, 348, 389, 389, 392, 392, 407, 407, 433, 433, 471, 471, 495, 495, 514, 514, 554, 554, 562, 562, 630, 630, 673, 673]}, "(0, 0, ζ)": {"ζ = 0": [0, 0, 0, 87, 104, 133, 138, 152, 162, 165, 170, 172, 180, 184, 185, 194, 196, 198, 212, 216, 220, 227, 242, 245, 250, 258, 261, 262, 267, 275, 286, 292, 301, 307, 335, 340, 352, 354, 359, 377, 403, 410, 413, 416, 417, 424, 459, 460, 463, 472, 482, 548, 554, 555, 571, 584, 606, 643, 659, 674], "ζ = 1/4*": [35, 40, 65, 83, 97, 132, 141, 144, 155, 162, 171, 176, 179, 185, 191, 192, 193, 197, 206, 209, 212, 223, 234, 239, 259, 261, 262, 271, 274, 279, 287, 288, 301, 302, 338, 339, 350, 358, 358, 375, 402, 409, 417, 417, 419, 424, 457, 460, 470, 479, 480, 543, 549, 553, 572, 582, 614, 638, 663, 673], "ζ = 1/2": [66, 66, 75, 75, 120, 120, 131, 131, 161, 161, 173, 173, 178, 178, 188, 188, 198, 198, 206, 206, 220, 220, 225, 225, 257, 257, 273, 273, 283, 283, 290, 290, 295, 295, 338, 338, 353, 353, 368, 368, 405, 405, 417, 417, 424, 424, 458, 458, 473, 473, 512, 512, 552, 552, 576, 576, 627, 627, 669, 669]}}, "density_of_states": {"bin_width_cm-1": 40, "percent_of_modes": [0, 2, 7, 9, 11, 11, 8, 8, 6, 7, 6, 5, 5, 6, 3, 3, 4]}, "mean_frequency_cm-1": 318, "mean_frequency_by_element_cm-1": {"Ca": 216, "Bi": 164, "Ga": 215, "O": 395}, "debye_temperature_of_the_mean_frequency_K": 610, "widest_gap_cm-1": 22, "branch_groups": [{"branches": 56, "range_cm-1": [0, 584], "kinetic_energy_percent": {"O": 57, "Ca": 21, "Bi": 11, "Ga": 11}}, {"branches": 2, "range_cm-1": [606, 653], "kinetic_energy_percent": {"O": 96}}, {"branches": 2, "range_cm-1": [659, 675], "kinetic_energy_percent": {"O": 97}}], "zero_point_energy_meV_per_atom": 59.1, "vibrational_free_energy_meV_per_atom": {"50 K": 59, "100 K": 58, "200 K": 48, "298 K": 31, "600 K": -61, "1000 K": -238}, "vibrational_entropy_J_per_K_mol_atoms": {"50 K": 1.1, "100 K": 4.8, "200 K": 13.4, "298 K": 20.7, "600 K": 36.2, "1000 K": 48.5}, "isochoric_heat_capacity_J_per_K_mol_atoms": {"50 K": 2.7, "100 K": 8.5, "200 K": 16.4, "298 K": 20.1, "600 K": 23.5, "1000 K": 24.4}, "isochoric_specific_heat_at_298_K_J_per_g_K": 0.442, "mean_on_site_force_constant_N_per_m": {"Ca": 127, "Bi": 483, "Ga": 220, "O": 169}, "rms_displacement_along_one_axis_at_298_K_Å": {"Ca": 0.083, "Bi": 0.056, "Ga": 0.064, "O": 0.084}, "rms_displacement_along_one_axis_at_0_K_Å": {"Ca": 0.048, "Bi": 0.026, "Ga": 0.036, "O": 0.058}, "rms_displacement_by_axis_at_298_K_Å": {"Ca": {"a": 0.082, "b": 0.078, "c": 0.086}, "Bi": {"a": 0.058, "b": 0.055, "c": 0.057}, "Ga": {"a": 0.065, "b": 0.063, "c": 0.062}, "O": {"a": 0.083, "b": 0.083, "c": 0.085}}}, "ground_state": {"method": "r²SCAN", "program": "dft", "energy_above_hull_meV_per_atom": 8, "magnetic_order": "none"}, "notes_on_the_results": {"notes": ["The optical frequencies at Γ are without the shift of the longitudinal modes, which takes none above the highest.", "The zone's boundary is listed only where a wave doubles the cell. The softest mode there has 53% of its kinetic energy on Bi, 19% on O, 15% on Ca and 12% on Ga, and moves the atoms mostly along a."]}, "run_times": {"this_property": ["r²SCAN single point, 145 runs: from 7 s (20 atoms, 128 k-points) to 2.1 min (40 atoms, 64 k-points) on 16 vCPUs, summing to 1.8 h.", "r²SCAN DFPT permittivity and Born charges with their ground state (20 atoms, 75 k-points, further k-points of its own for the field's response): 60 s on 16 vCPUs (Intel Xeon).", "phonopy, phonon spectrum and thermal properties from given force constants (20 atoms): 8 s on 4 vCPUs (AMD EPYC).", "phonopy, phonon density of states from given force constants (20 atoms): 4 s on 4 vCPUs (AMD EPYC).", "phonopy, phonon dispersion from given force constants (20 atoms): 2 s on 4 vCPUs (AMD EPYC).", "Together these used 29 vCPU-hours."]}}